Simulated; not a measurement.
{"series": "Capture at the levels of Tc_Ga in crystalline InGaZnO₄, with Ga and Zn ordered in rows", "what_changes": "the charge", "about": "These values are gathered from the members' own records, and the series may have further members that aren't given here. A pair of members is compared in the methods that have both. The methods disagree on it if two put it in opposite orders, each by more than any stated margin, and it's otherwise too close to tell if one is within that margin. Signs are counted likewise. A percentage is null where the mean size is within the margin. Agreement between methods doesn't show that they're right.", "quantities": [{"quantity": "the level above the valence band, in eV", "methods_and_checks": ["DFT, in supercells of 120 to 224 sites, with the screened hybrid HSE06, r²SCAN with 1/ε∞ of exact exchange (DD-r²SCAN), the middle-range hybrid HISS and plain r²SCAN. Each has its own band edges and its own curves, along the line between the two charges' minima. A small v is a vacancy. HSE06's levels passed their lab check, missing 55 measured ones, mostly in Si, Ge and GaN, by 0.13 eV on average (10% of the gap), while HISS's and r²SCAN's failed it. HSE06's differences within a host missed by 0.14 eV, nearly their own mean size, its only three in oxides were about 0.4 eV too shallow, and no gate oxide or silicon nitride was checked."], "members": [{"member": "(+3/+2)", "note": "It's outside the gap in r²SCAN.", "HSE06": 0.37, "HISS": 0.53, "r²SCAN": -0.25}, {"member": "(+2/+1)", "note": "Its own record has further notes.", "HSE06": 2.08, "DD-r²SCAN": 2.43, "HISS": 2.34, "r²SCAN": 1.3}, {"member": "(+1/0)", "note": "It's outside the gap in r²SCAN.", "HSE06": 2.7, "DD-r²SCAN": 3.1, "HISS": 3.02, "r²SCAN": 1.92}]}, {"quantity": "the mean of the two charges' relaxation energies, in eV", "methods_and_checks": ["DFT, in supercells of 120 to 224 sites, with the screened hybrid HSE06, r²SCAN with 1/ε∞ of exact exchange (DD-r²SCAN), the middle-range hybrid HISS and plain r²SCAN. Each has its own band edges and its own curves, along the line between the two charges' minima. A small v is a vacancy. These missed their lab check: 20 in HSE06, mostly in GaN, were too large by 0.17 eV on average (53% of their mean), as an offset and not a factor, though changes within a host were good to 28%."], "members": [{"member": "(+3/+2)", "note": "r²SCAN's rests on an extended curve.", "HSE06": 0.93, "HISS": 1.08, "r²SCAN": 0.74}, {"member": "(+2/+1)", "note": "Its own record has further notes. HSE06's and r²SCAN's rest on an extended curve.", "HSE06": 1.35, "DD-r²SCAN": 1.44, "HISS": 1.52, "r²SCAN": 1.14}, {"member": "(+1/0)", "note": "HSE06's and r²SCAN's rest on an extended curve.", "HSE06": 1.32, "DD-r²SCAN": 1.43, "HISS": 1.51, "r²SCAN": 1.12}]}, {"quantity": "the classical barrier to capturing an electron, in eV, where the level is in the gap and the curves give one under 2.5", "methods_and_checks": ["DFT, in supercells of 120 to 224 sites, with the screened hybrid HSE06, r²SCAN with 1/ε∞ of exact exchange (DD-r²SCAN), the middle-range hybrid HISS and plain r²SCAN. Each has its own band edges and its own curves, along the line between the two charges' minima. A small v is a vacancy. These missed their lab check: half of 16 in HSE06 were 0.12 to 2.3 eV where the measured activation energy is under 0.09, so a high one doesn't show that the real capture is slow."], "members": [{"member": "(+3/+2)"}, {"member": "(+2/+1)", "note": "Its own record has further notes. HSE06's, DD-r²SCAN's, HISS's and r²SCAN's rest on an extended curve.", "HSE06": 0.04, "DD-r²SCAN": 0.01, "HISS": 0.0}, {"member": "(+1/0)", "DD-r²SCAN": 0.04, "HISS": 0.04}]}, {"quantity": "the classical barrier to capturing a hole, in eV, where the level is in the gap and the curves give one under 2.5", "methods_and_checks": ["DFT, in supercells of 120 to 224 sites, with the screened hybrid HSE06, r²SCAN with 1/ε∞ of exact exchange (DD-r²SCAN), the middle-range hybrid HISS and plain r²SCAN. Each has its own band edges and its own curves, along the line between the two charges' minima. A small v is a vacancy. These missed their lab check: half of 16 in HSE06 were 0.12 to 2.3 eV where the measured activation energy is under 0.09, so a high one doesn't show that the real capture is slow."], "members": [{"member": "(+3/+2)", "HSE06": 0.08, "DD-r²SCAN": 0.02, "HISS": 0.07}, {"member": "(+2/+1)", "note": "Its own record has further notes. r²SCAN's rests on an extended curve.", "r²SCAN": 0.01}, {"member": "(+1/0)"}]}]}